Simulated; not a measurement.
{"formula": "CoCr2Se4", "space_group": "Fd-3m", "property": "magnetic ordering temperature, exchange couplings and magnons", "method": {"name": "r²SCAN linear response, with a classical Monte Carlo", "program": "The DFT code and UppASD 6.0.2"}, "notes": ["These values belong to the calculated collinear order, which may well not be the real one, and another order would have others.", "The spins are turned slightly, with all the electrons free to relax, and the energy is mapped on E = −Σ J e·e over pairs of unit vectors, so a positive J favours parallel spins.", "The model leaves out anisotropy, which can hold a collinear order against a small gain.", "The Curie–Weiss temperature is much rougher than an ordering temperature, and can have the wrong sign where couplings compete.", "A coupling's neighbours are the number of such pairs that an atom of its first site has, on average.", "With the same couplings, quantum spins S would have mean-field and Curie–Weiss temperatures (S + 1)/S times as large as these classical ones.", "The remaining notes are on the crystal's structure and ground state.", "r²SCAN's large moments can open a gap in a chalcogenide or pnictide of Fe, Co or Ni that is really a metal, as FeSe is, though a real gap may also be over twice as wide.", "r²SCAN can choose the wrong magnetic order, or give one to a crystal that really has none."], "caution": "Some of these results are doubtful; see the notes after them.", "values": {"curie_temperature_K": null, "mean_field_temperature_K": null, "curie_weiss_temperature_K": -8.0, "model_keeps_the_order": false, "magnon_bandwidth_meV": null, "mean_spins_with_what_they_induce_μB": {"Co": 2.75, "Cr": 2.88}, "chief_couplings": [{"pair": "Cr–Cr", "distance_Å": 3.7, "neighbours": 6, "spins": "parallel", "J_meV": 9.9}, {"pair": "Cr–Cr", "distance_Å": 7.39, "neighbours": 6, "spins": "parallel", "J_meV": -1.3}, {"pair": "Cr–Cr", "distance_Å": 7.39, "neighbours": 6, "spins": "parallel", "J_meV": -0.6}, {"pair": "Co–Cr", "distance_Å": 4.33, "neighbours": 12, "spins": "opposed", "J_meV": -2.3}, {"pair": "Co–Cr", "distance_Å": 6.79, "neighbours": 12, "spins": "opposed", "J_meV": -1.3}, {"pair": "Co–Cr", "distance_Å": 6.79, "neighbours": 4, "spins": "opposed", "J_meV": 0.9}, {"pair": "Co–Co", "distance_Å": 4.53, "neighbours": 4, "spins": "parallel", "J_meV": -7.3}, {"pair": "Co–Co", "distance_Å": 7.39, "neighbours": 12, "spins": "parallel", "J_meV": -0.5}, {"pair": "Co–Co", "distance_Å": 8.67, "neighbours": 12, "spins": "parallel", "J_meV": -0.7}]}, "structure": {"origin_choice": 2, "cell": {"a": 10.451}, "sites": [["Co", "8a", 0.125, 0.125, 0.125], ["Cr", "16d", 0.5, 0.5, 0.5], ["Se", "32e", 0.2581, 0.2581, 0.2581]], "relaxed_in": "r²SCAN", "starting_structure": "a calculated one from the Alexandria database"}, "ground_state": {"method": "r²SCAN", "program": "dft", "energy_above_hull_meV_per_atom": 0, "magnetic_order": "ferrimagnetic"}, "notes_on_the_results": {"notes": ["In this calculation it is an insulator, with a gap of 0.38 eV. That is judged on a k-mesh, between whose points so narrow a gap may close.", "All of one atom's couplings add up to: Co −3.67, Cr +72.7 meV. In such a sum each counts as positive where it favours this order. The model fades them out between 7 and 14 Å, and each sum is of the faded ones, though the chief couplings are given whole. In the model, parallel spins lie 26 meV per spin above this order, with the structure held.", "Cooled in UppASD, the model ends in a spiral or canted state, 2.7 meV per spin below this order. That gain is 10.4% of the cooled state's energy. In that state the Co–Cr pairs at 4.33 Å that are opposed in this order have a mean cosine of −0.53, and the Co–Co pairs at 4.53 Å that are parallel in this order have a mean cosine of −0.44.", "In a classical Monte Carlo (UppASD) the cooled state orders at 156 K, against 234 K in mean field. Since that state isn't the collinear order that was calculated, neither of its temperatures is given as a value. Couplings from small turns may not hold so far from the calculated order, so they suggest only that turning some spins would lower it. In a ferrimagnet the Curie–Weiss temperature describes only the susceptibility far above the transition, and says little about the transition itself.", "The response is on a k-mesh of 125 points, with a smearing of 0.05 eV.", "For Cr, Mn, Fe and Ni, r²SCAN's couplings are usually too strong (judging by Alaei et al., arXiv:2504.15764). Classical spins order too low, which partly hides that in the temperature."]}, "run_times": {"this_property": ["r²SCAN single point (14 atoms, 4×4×4 k-mesh, spin-polarised, light settings): 13 s on 4 vCPUs (Intel Xeon).", "r²SCAN single point with exchange couplings (14 atoms, 5×5×5 k-mesh, spin-polarised): 4.3 min on 16 vCPUs (Intel Xeon).", "UppASD, classical Heisenberg Monte Carlo temperature scan with the model's ground state (6 spins and 738 couplings per cell, supercells of some thousands of spins): 3.6 min on 2 vCPUs (AMD EPYC).", "Together these used 77 vCPU-minutes."]}}